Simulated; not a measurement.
{"subject": "ZnO with Nb on 6.25% of the Zn sites (2.6×10²¹ cm⁻³)", "series": ["Dopants on 6.25% of the Zn sites of ZnO (2.6×10²¹ cm⁻³)", "Nb on Zn in ZnO"], "host": {"name": "ZnO", "space_group": "P6_3mc", "conventional_vectors_ang": {"a": [3.235, 0.0, 0.0], "b": [-1.618, 2.802, 0.0], "c": [0.0, 0.0, 5.212]}, "about": "Its lattice was relaxed beforehand in our DFT code, with r²SCAN.", "conduction_edge_at": "Γ", "valence_edge_at": "Γ"}, "cell": {"about": "One neutral dopant in a periodic cell with the undoped lattice, so the dopants form an ordered array, all of them substitutional, with no pairs, clusters or compensating defects. It doesn't show whether so much can be dissolved, or how much of it would be active in a real sample. In particular, one neutral dopant can't form a negative DX centre by taking another's electron.", "formula": "Zn15O16Nb", "nearest_dopants_apart_ang": 6.5, "vectors_ang": [[6.471, 0.0, 0.0], [3.235, 5.604, 0.0], [0.0, 0.0, 10.423]]}, "structure": {"method": "r²SCAN in VASP 6.6.1 (our patched build), on a k-mesh of 4×4×4, shifted off Γ, with our own optimiser. PBEsol first relaxed 7 starts with no symmetry in a cell of 72 atoms: the dopant on its site, with its neighbours moved out or in, with a bond broken in either of two ways, and shaken. r²SCAN then relaxed the lowest few there, each with the symmetry that it nearly had, and the best once more with no symmetry and a bond stretched. That search was repeated in a cell of 32 atoms, where free electrons cost more, and its best form, if new, was tried too. The lowest, and up to five others that might be lower at this concentration, were then relaxed in this cell. A form with less symmetry is taken only if it's lower by about 0.03 eV. In r²SCAN, a dopant whose valence differs from the replaced atom's began with a moment, and unless one is given lost it, or was lower without it. A hybrid's own relaxation, which wasn't run, might trap a carrier that this leaves free.", "known_error": "The search can miss a lower form for a dopant with two or more spare electrons. ", "site": "Zn site, beside 4 O", "point_group": "3m", "keeps_the_site's_symmetry": true, "dopant's_move_ang": 0.35, "bonds_ang": ["O 2.016", "O 2.016", "O 2.016", "O 2.159"], "moment_bohr_magnetons": 2.04, "the_replaced_atom's_bonds_ang": ["O 1.971", "O 1.971", "O 1.971", "O 1.978"], "atoms_near_the_dopant_ang": ["Nb 0.000 0.000 0.000", "O -1.723 -0.994 -0.329", "O 0.000 1.989 -0.329", "O 1.722 -0.994 -0.329", "O 0.000 0.000 2.159", "O 0.000 0.000 -2.689", "Zn -1.686 -0.974 -2.359", "Zn 0.000 1.947 -2.359", "Zn 1.686 -0.974 -2.359"]}, "lattice_strain": {"method": "r²SCAN in VASP 6.6.1 (our patched build): the doped cell's stress, less the undoped cell's and corrected for the plane waves' cutoff and the forces left on its atoms, over the host's stiffness. This is the strain that would free the cell, to first order, averaged over the dopant's orientations. It includes the free carriers' own effect. The bands below are at the undoped lattice, and the gap's further change is the undoped host's under this strain, in r²SCAN.", "known_error": "Against measured lattices, for 17 dopants in Si, Ge, diamond, GaAs, GaSb and two oxides, the median error in the strain over the dopants' density was 0.25 Å³, or 9%, with every sign right, which passed our check. In those oxides, Nb's in SrTiO₃ was 1% too large, and Sn's in In₂O₃ 37% too small. It has no layered host.", "mean_linear_strain_percent": 0.756, "by_axis_percent": {"across c": 1.469, "along c": -0.671}, "linear_strain_over_the_dopants'_density_ang3": 2.86, "gap's_further_change_eV": -0.007}, "bands": {"method": "Each method is a self-consistent run in VASP 6.6.1 (our patched build) on the structure above, with a Gaussian smearing of 0.08 eV and no spin–orbit coupling. Our own script unfolds its orbitals by projecting them on the host's Bloch states. A doped cell's band edge is where most of the weight of the host's edge state has gone, so the dopant's own states may lie in the gap beyond it. Where the dopant splits degenerate states, an edge or valley is the mean of those that fold onto one k-point of the cell. Changes are from the same cell with no dopant, and an edge's own shift is against the mean potential at the cores of the host's atoms beyond the dopant's neighbours. A share on an atom is that of the weight within all the atoms' spheres. Carriers count as free where over half of their orbital (or 35%, if that gives a whole number of them) lies on the host's few states nearest the edge, or nearly all on its nearest dozen, and the edge itself holds some. Two filled orbitals that share one such state evenly count as one. The plane waves reach 430 eV, with the PAW files Nb_sv, O_GW and Zn_GW. The undoped host's Fermi surface for that many carriers comes from fine k-meshes of its primitive cell, in the same method, at 0 K, and gives the rigid bands' values. The unfolded band's shift and slope at one pair of k-points then give the values with the dopant, and those with the same carriers in a uniform background in its place. Those points lie away from the array's Bragg planes, on HSE06's surface for the nearest of 0.5, 1, 2 or 3 carriers in the cell. An ordered array also slows an orbital just by mixing in the host's states that it folds nearby, as a random alloy wouldn't. So the slope is divided by that which the same mixture of up to 14 of the nearest would have in the rigid bands. The Fermi level and the edges keep the array's repulsion between those states, except among nearly level ones, whose mean is taken. The optical mass is ne²/ε₀ωp², with ωp unscreened, so a measured plasma edge lies lower by about √ε∞. It has no enhancement by phonons. None of these functionals has the carriers' dynamical screening, which narrows a real doped crystal's gap, and only the hybrid has part of their exchange. The absorption edge is the lowest vertical transition that the carriers don't block, whether or not it's allowed, with no excitons or band tails. The band that holds no carriers is taken to shift as its edge does. The array folds host states near the conduction edge onto each other, and the dopant's self-consistent potential mixes them. The scattering potential is the root-mean-square matrix element between those that first become nearly level, about 1.05 eV from the edge and 0.60 Å⁻¹ apart, times the cell's volume. Where a second band is nearly level at the same wavevector, the mean includes the element with it too, which may be zero by symmetry. In the Born approximation the rate of scattering between them goes as its square. It isn't a mobility, and says nothing of scattering between other states. It's left out where the dopant mixes them strongly with further levels. Levels are from the doped cell's valence edge, and their ranges are over the k-points that were run. The dopant's own are the states with over a quarter of their weight on it, within the energies that were looked at.", "known_error": "The masses missed our check against measured plasma energies: for 10 pairs of host and dopant, HSE06's median error was 32%, and the meta-GGAs' 19 to 34%. In HSE06, Mo in In₂O₃ got no mass, and counts as a miss. P in Ge was within 1%, Sn in In₂O₃ about 10% too light, C in GaAs 45% too heavy, and Nb in SrTiO₃ 65% too light. Two labs' masses for Al in ZnO themselves differ by a factor of 1.8. The rise of the absorption edge, or of the Fermi level over the valence edge, missed our check: for 10 donors in oxides and GaN, HSE06's was always above the measured one, by a median of 0.24 eV, or 82%, and the meta-GGAs' by 0.23 to 0.29 eV. It had the right order in 39 of the 41 pairs of one lab's samples that differ by over 0.05 eV. The gap's narrowing by carriers missed our check: for Si in β-Ga₂O₃ and Zn in GaAs, HSE06 gave only about 12% of that inferred from measurements, and the meta-GGAs about 5%. Which of a dopant's carriers are bound, and its own levels, weren't checked against measurements, and one dopant in a cell can't be a mixture of charge states. Mo on 6.25% of In₂O₃'s In sites has no free electrons here in HSE06, though measured Mo-doped films have 2 to 5×10²⁰ cm⁻³. In our tests on F in ZnO and Al in Si, a cutoff of 620 eV with finer grids moved the meta-GGAs' change of gap, Fermi level and mass by at most 1%. For Al in 54 atoms of Si, a finer k-mesh moved HSE06's by 3%, 1% and under 1%. The array's shape matters. For 147 dopants in two shapes of cell, scaled to one concentration, r²SCAN's change of gap differed by a median of 0.012 eV (28% of it), and for one in ten by over 0.04 eV, or more than its own size. Between two shapes of cell, for 120 donors and acceptors in r²SCAN, the dopant's effect on the Fermi level differed by a median of 0.006 eV (2% of its depth), and for one in ten by over 0.04 eV (9%). Its effect on the mass differed by under 4% of the mass for nine in ten. ", "HSE06, a screened hybrid": {"k_mesh": "3×3×3, through Γ", "spin": "It was started with a moment, and the array's moments are all parallel. An edge's level is the two spins' mean.", "outcome": "Each dopant gives 1 free electron to the host's conduction band, or 2.6×10²¹ cm⁻³.", "moment_bohr_magnetons": {"in_the_dopant's_sphere": 1.52, "in_its_neighbours'": 0.1}, "undoped_gap_eV": 2.514, "gap_change_eV": -0.232, "conduction_edge": {"shift_eV": -0.264, "weight_kept_percent": 94, "on_the_dopant_percent": 2.1, "minority_spin_over_majority_eV": 0.206}, "valence_edge": {"shift_eV": -0.032, "weight_kept_percent": 73, "on_the_dopant_percent": 0.1, "minority_spin_over_majority_eV": 0.023}, "free_electrons": {"with_the_dopant": {"fermi_level_above_the_conduction_edge_eV": 1.765, "fermi_level_above_the_valence_edge_eV": 4.047, "absorption_edge's_rise_eV": 1.741, "optical_mass_in_electron_masses": 0.547, "unscreened_plasma_energy_eV": 2.58}, "undoped_in_a_uniform_background": {"gap_change_eV": -0.273, "fermi_level_above_the_conduction_edge_eV": 1.854, "absorption_edge's_rise_eV": 1.816, "optical_mass_in_electron_masses": 0.53, "unscreened_plasma_energy_eV": 2.62}, "undoped_with_rigid_bands": {"fermi_level_above_the_conduction_edge_eV": 1.76, "absorption_edge's_rise_eV": 1.995, "optical_mass_in_electron_masses": 0.55, "optical_mass_by_axis": {"across c": 0.557, "along c": 0.537}, "unscreened_plasma_energy_eV": 2.57, "states_at_the_fermi_level_per_eV_cm3": 3.1e+21}}, "band_at_the_fermi_surface": {"slope_over_the_undoped_band's": 1.01, "with_only_the_seven_nearest_put_down_to_the_array": 1.0, "with_the_array's_own_slowing": 0.99, "weight_kept_percent": 93, "on_the_dopant_percent": 3.3, "mostly_in_its_shell": "d", "on_the_replaced_atom_when_undoped_percent": 2.7}, "scattering_potential_for_electrons_eV_ang3": 9.0, "dopant's_own_levels": [{"shell": "d", "lies": "in the conduction band", "spin": "majority", "mean_eV": 2.77, "range_eV": [2.68, 2.88], "filled_percent": 100, "on_the_dopant_percent": 79}], "energies_looked_at_eV": [-1.2, 5.8], "notes": ["The dopant's effect on the Fermi level's depth is uncertain, as another method's note shows."]}, "r²SCAN, a meta-GGA": {"k_mesh": "6×6×6, shifted off Γ", "spin": "It was started with a moment, and the array's moments are all parallel. An edge's level is the two spins' mean.", "outcome": "Each dopant gives 1 free electron to the host's conduction band, or 2.6×10²¹ cm⁻³.", "moment_bohr_magnetons": {"cell": 2.03, "in_the_dopant's_sphere": 1.49, "in_its_neighbours'": 0.1}, "undoped_gap_eV": 1.232, "gap_change_eV": -0.017, "conduction_edge": {"shift_eV": -0.03, "weight_kept_percent": 94, "on_the_dopant_percent": 2.2, "minority_spin_over_majority_eV": 0.069}, "valence_edge": {"shift_eV": -0.012, "weight_kept_percent": 73, "on_the_dopant_percent": 0.1, "split_in_the_majority_spin_between": [{"shift_eV": -0.557, "weight_percent": 7}, {"shift_eV": -0.016, "weight_percent": 72}], "minority_spin_over_majority_eV": 0.008}, "free_electrons": {"with_the_dopant": {"fermi_level_above_the_conduction_edge_eV": 1.697, "fermi_level_above_the_valence_edge_eV": 2.912, "absorption_edge's_rise_eV": 1.895, "optical_mass_in_electron_masses": 0.607, "unscreened_plasma_energy_eV": 2.45}, "undoped_in_a_uniform_background": {"gap_change_eV": -0.057, "fermi_level_above_the_conduction_edge_eV": 1.785, "absorption_edge's_rise_eV": 1.954, "optical_mass_in_electron_masses": 0.583, "unscreened_plasma_energy_eV": 2.5}, "undoped_with_rigid_bands": {"fermi_level_above_the_conduction_edge_eV": 1.769, "absorption_edge's_rise_eV": 1.994, "optical_mass_in_electron_masses": 0.584, "optical_mass_by_axis": {"across c": 0.592, "along c": 0.57}, "unscreened_plasma_energy_eV": 2.5, "states_at_the_fermi_level_per_eV_cm3": 3.3e+21}, "rigid_bands'_change_with_spin_orbit_coupling": {"fermi_level's_depth_eV": 0.0, "optical_mass_percent": 0}}, "band_at_the_fermi_surface": {"slope_over_the_undoped_band's": 0.96, "with_only_the_seven_nearest_put_down_to_the_array": 0.96, "with_the_array's_own_slowing": 0.95, "weight_kept_percent": 91, "on_the_dopant_percent": 4.7, "mostly_in_its_shell": "d", "on_the_replaced_atom_when_undoped_percent": 2.6}, "scattering_potential_for_electrons_eV_ang3": 11.0, "dopant's_own_levels": [{"shell": "d", "lies": "in the conduction band", "spin": "majority", "mean_eV": 2.54, "range_eV": [2.42, 2.65], "filled_percent": 100, "on_the_dopant_percent": 77}, {"shell": "d", "lies": "in the conduction band", "spin": "majority", "mean_eV": 4.64, "range_eV": [4.17, 5.78], "filled_percent": 0, "on_the_dopant_percent": 51}], "energies_looked_at_eV": [-1.1, 4.7], "notes": ["The dopant's effect on the Fermi level's depth is uncertain. Against the uniform background it's -0.09 eV by the sampled k-points, but -0.06 eV by the two cells' own k-meshes, of a depth of 1.70 eV."]}, "TASK, a meta-GGA made for band gaps": {"k_mesh": "6×6×6, shifted off Γ", "spin": "It was started with a moment, and the array's moments are all parallel. An edge's level is the two spins' mean.", "outcome": "Each dopant gives 1 free electron to the host's conduction band, or 2.6×10²¹ cm⁻³.", "moment_bohr_magnetons": {"cell": 2.07, "in_the_dopant's_sphere": 1.59, "in_its_neighbours'": 0.0}, "undoped_gap_eV": 2.068, "gap_change_eV": -0.12, "conduction_edge": {"shift_eV": -0.119, "weight_kept_percent": 94, "on_the_dopant_percent": 2.4, "minority_spin_over_majority_eV": 0.153}, "valence_edge": {"shift_eV": 0.001, "weight_kept_percent": 72, "on_the_dopant_percent": 0.1, "split_in_the_majority_spin_between": [{"shift_eV": -0.567, "weight_percent": 7}, {"shift_eV": -0.003, "weight_percent": 72}], "minority_spin_over_majority_eV": 0.007}, "free_electrons": {"with_the_dopant": {"fermi_level_above_the_conduction_edge_eV": 1.645, "fermi_level_above_the_valence_edge_eV": 3.593, "absorption_edge's_rise_eV": 1.738, "optical_mass_in_electron_masses": 0.583, "unscreened_plasma_energy_eV": 2.5}, "undoped_in_a_uniform_background": {"gap_change_eV": -0.145, "fermi_level_above_the_conduction_edge_eV": 1.741, "absorption_edge's_rise_eV": 1.827, "optical_mass_in_electron_masses": 0.556, "unscreened_plasma_energy_eV": 2.56}, "undoped_with_rigid_bands": {"fermi_level_above_the_conduction_edge_eV": 1.711, "absorption_edge's_rise_eV": 1.943, "optical_mass_in_electron_masses": 0.559, "optical_mass_by_axis": {"across c": 0.567, "along c": 0.545}, "unscreened_plasma_energy_eV": 2.55, "states_at_the_fermi_level_per_eV_cm3": 3.2e+21}}, "band_at_the_fermi_surface": {"slope_over_the_undoped_band's": 0.96, "with_only_the_seven_nearest_put_down_to_the_array": 0.96, "with_the_array's_own_slowing": 0.95, "weight_kept_percent": 91, "on_the_dopant_percent": 4.6, "mostly_in_its_shell": "d", "on_the_replaced_atom_when_undoped_percent": 2.7}, "scattering_potential_for_electrons_eV_ang3": 17.0, "dopant's_own_levels": [{"shell": "d", "lies": "in the conduction band", "spin": "majority", "mean_eV": 2.65, "range_eV": [2.53, 2.76], "filled_percent": 100, "on_the_dopant_percent": 78}, {"shell": "d", "lies": "in the conduction band", "spin": "majority", "mean_eV": 4.53, "range_eV": [4.3, 4.77], "filled_percent": 0, "on_the_dopant_percent": 54}, {"shell": "d", "lies": "in the conduction band", "spin": "majority", "mean_eV": 5.03, "range_eV": [4.56, 6.1], "filled_percent": 0, "on_the_dopant_percent": 56}], "energies_looked_at_eV": [-1.2, 5.4], "notes": ["The dopant's effect on the Fermi level's depth is uncertain. Against the uniform background it's -0.10 eV by the sampled k-points, but -0.03 eV by the two cells' own k-meshes, of a depth of 1.65 eV."]}, "LAK, a meta-GGA made for gaps and bonding": {"k_mesh": "6×6×6, shifted off Γ", "spin": "It was started with a moment, and the array's moments are all parallel. An edge's level is the two spins' mean.", "outcome": "Each dopant gives 1 free electron to the host's conduction band, or 2.6×10²¹ cm⁻³.", "moment_bohr_magnetons": {"cell": 2.04, "in_the_dopant's_sphere": 1.51, "in_its_neighbours'": 0.12}, "undoped_gap_eV": 1.464, "gap_change_eV": 0.007, "conduction_edge": {"shift_eV": -0.002, "weight_kept_percent": 94, "on_the_dopant_percent": 2.3, "minority_spin_over_majority_eV": 0.073}, "valence_edge": {"shift_eV": -0.009, "weight_kept_percent": 72, "on_the_dopant_percent": 0.1, "split_in_the_majority_spin_between": [{"shift_eV": -0.556, "weight_percent": 8}, {"shift_eV": -0.013, "weight_percent": 72}], "minority_spin_over_majority_eV": 0.008}, "free_electrons": {"with_the_dopant": {"fermi_level_above_the_conduction_edge_eV": 1.658, "fermi_level_above_the_valence_edge_eV": 3.13, "absorption_edge's_rise_eV": 1.878, "optical_mass_in_electron_masses": 0.599, "unscreened_plasma_energy_eV": 2.47}, "undoped_in_a_uniform_background": {"gap_change_eV": -0.026, "fermi_level_above_the_conduction_edge_eV": 1.746, "absorption_edge's_rise_eV": 1.945, "optical_mass_in_electron_masses": 0.578, "unscreened_plasma_energy_eV": 2.51}, "undoped_with_rigid_bands": {"fermi_level_above_the_conduction_edge_eV": 1.737, "absorption_edge's_rise_eV": 1.962, "optical_mass_in_electron_masses": 0.579, "optical_mass_by_axis": {"across c": 0.585, "along c": 0.567}, "unscreened_plasma_energy_eV": 2.51, "states_at_the_fermi_level_per_eV_cm3": 3.3e+21}}, "band_at_the_fermi_surface": {"slope_over_the_undoped_band's": 0.97, "with_only_the_seven_nearest_put_down_to_the_array": 0.96, "with_the_array's_own_slowing": 0.96, "weight_kept_percent": 92, "on_the_dopant_percent": 3.8, "mostly_in_its_shell": "d", "on_the_replaced_atom_when_undoped_percent": 2.7}, "scattering_potential_for_electrons_eV_ang3": 11.0, "dopant's_own_levels": [{"shell": "d", "lies": "in the conduction band", "spin": "majority", "mean_eV": 2.41, "range_eV": [2.33, 2.51], "filled_percent": 100, "on_the_dopant_percent": 79}, {"shell": "d", "lies": "in the conduction band", "spin": "majority", "mean_eV": 4.8, "range_eV": [4.32, 5.99], "filled_percent": 0, "on_the_dopant_percent": 53}], "energies_looked_at_eV": [-1.1, 5.0], "notes": ["The dopant's effect on the Fermi level's depth is uncertain. Against the uniform background it's -0.09 eV by the sampled k-points, but -0.05 eV by the two cells' own k-meshes, of a depth of 1.66 eV."]}}, "run_times": ["PBEsol relaxation of a doped cell in VASP, 7 runs (72 atoms): 864 to 1,727 s each on 16 vCPUs (AMD EPYC, Intel Xeon).", "r²SCAN relaxation of a doped cell in VASP, 13 runs (32 to 72 atoms): 1,196 to 4,845 s each on 32 vCPUs (AMD EPYC, Intel Xeon).", "PBEsol relaxation of a doped cell in VASP, 7 runs (32 atoms): 248 to 550 s each on 8 vCPUs (AMD EPYC, Intel Xeon).", "r²SCAN relaxation of a doped cell in VASP, 6 runs (32 atoms): 839 to 2,904 s each on 16 vCPUs (AMD EPYC).", "r²SCAN stress of the doped cell in VASP (32 atoms): 1,124 s on 32 vCPUs (AMD EPYC).", "r²SCAN stress of the undoped cell in VASP (32 atoms): 1,227 s on 16 vCPUs (AMD EPYC).", "r²SCAN bands of the doped cell in VASP (32 atoms): 820 s on 32 vCPUs (AMD EPYC).", "r²SCAN bands of the undoped cell in VASP (32 atoms): 494 s on 16 vCPUs (AMD EPYC).", "r²SCAN bands of the undoped cell with carriers in a uniform background in VASP (32 atoms): 445 s on 16 vCPUs (AMD EPYC).", "TASK bands of the doped cell in VASP (32 atoms): 1,056 s on 32 vCPUs (AMD EPYC).", "TASK bands of the undoped cell in VASP (32 atoms): 482 s on 16 vCPUs (AMD EPYC).", "TASK bands of the undoped cell with carriers in a uniform background in VASP (32 atoms): 405 s on 16 vCPUs (Intel Xeon).", "LAK bands of the doped cell in VASP (32 atoms): 841 s on 32 vCPUs (AMD EPYC).", "LAK bands of the undoped cell in VASP (32 atoms): 256 s on 16 vCPUs (AMD EPYC).", "LAK bands of the undoped cell with carriers in a uniform background in VASP (32 atoms): 278 s on 16 vCPUs (AMD EPYC).", "HSE06 bands of the doped cell in VASP (32 atoms): 4,147 s on 32 vCPUs (AMD EPYC).", "HSE06 bands of the undoped cell in VASP (32 atoms): 2,194 s on 32 vCPUs (Intel Xeon).", "HSE06 bands of the undoped cell with carriers in a uniform background in VASP (32 atoms): 1,983 s on 32 vCPUs (AMD EPYC)."]}